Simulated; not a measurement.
{"material": "amorphous Al₆₈Hf₁₇Si₁₅ oxide", "family": "optical oxide films and glasses", "design": {"base": "Al", "second": "Si", "second_percent": 15, "third": "Hf", "third_percent": 17, "fourth": null, "fourth_percent": 0}, "nominal_atomic_percent": {"Al": 25.56, "Hf": 6.39, "O": 62.41, "Si": 5.64}, "method": "One cell of this glass, which learned potentials quenched from the melt and DFT then relaxed. One cell's values scatter about the glass's. Springs kept the hot anions from pairing. So fast a quench leaves more disorder than a real glass has, and the composition may really crystallise or unmix. VASP then calculated the cells in r²SCAN+rVV10 at one k-point, without spin. A cell counts as relaxed if no force is over 0.15 eV/Å. A learned potential proposes how the ions follow a strain or a field, and directions in which it slides are pinned. That can leave one cell's modulus a fifth too high. The moduli are Voigt's averages, an upper bound. Neighbours are counted within 1.32 times the cation's usual distance to its three nearest anions, and their means are over the cations. The mean bond length averages each kind of bond's median. The formation energy is from the elements' crystals and molecules, whose runs had their own cutoff and k-meshes, with no correction. The electrons' responses are plain r²SCAN's. The spectrum is of independent electrons on a finer mesh, with the empty bands raised by HSE06's shift. Tauc's line is fitted where α is 30,000 to 200,000 per cm, and no gap is given where it ends well below the cells' lowest transitions. The index is at 633 nm, from ε∞ in a finite field, with that spectrum's dispersion.", "check_against_measurements": {"summary": "Against measurements on dense films and bulk glasses of oxides and oxynitrides, this method's mean error, and its root-mean-square error in a change, were: density 1% low and 5% (45 cases); Young's modulus 18% low and 21% (29 cases); index 1% high and 3% (34 cases); dielectric constant κ 3% low and 37% (76 cases); Tauc gap 13% low and 23% (31 cases, and 1 with no value). Over amorphous materials of all sorts, they were 1% high and 2% for 50 bond lengths, and 1% high and 13% for 53 coordination numbers. No formation energy or thermal conductivity was compared.", "properties": {"density": {"bar": "met", "least_change_taken_as_resolved": "12%"}, "Young's modulus": {"bar": "missed, with an error in a change of 21% (23% among films), against a bar of 11% and 64% for predicting no change", "least_change_taken_as_resolved": "26%"}, "refractive index": {"bar": "missed, with an error in a change of 4.1% among films, against a bar of 3.5% and 19% for predicting no change", "least_change_taken_as_resolved": "7%"}, "dielectric constant κ": {"bar": "missed, with an error in a change of 37% (45% among films), against a bar of 15% and 90% for predicting no change", "least_change_taken_as_resolved": "57%"}, "Tauc gap": {"bar": "missed, with an error in a change of 23%, against a bar of 9% and 39% for predicting no change", "least_change_taken_as_resolved": "26%"}, "mean bond length": {"bar": "missed, with an error in a change of 2.7% among films, against a bar of 2% and 22% for predicting no change", "least_change_taken_as_resolved": "4%"}, "mean coordination number": {"bar": "missed, with an error in a change of 13% (15% among films), against a bar of 10% and 69% for predicting no change", "least_change_taken_as_resolved": "17%"}}}, "atoms_in_the_cell": {"Al": 26, "Hf": 7, "O": 65, "Si": 6}, "density_g_per_cm3": 4.573, "youngs_modulus_gpa": 135.012, "mean_coordination": 4.974, "mean_bond_length_angstrom": 1.87, "formation_energy_ev_per_atom": -3.281, "static_dielectric_constant": 10.759, "refractive_index": 1.758, "tauc_gap_ev": 6.012, "bulk_modulus_gpa": 116.766, "shear_modulus_gpa": 51.638, "electronic_dielectric_constant": 3.039, "hse06_gap_between_levels_at_gamma_ev": 5.603, "failures": [], "structure_from_the_learned_potential": {"cubic_cell_side_angstrom": 10.486, "positions_angstrom": {"Al": [[0.465, 3.016, 0.895], [8.689, 6.805, 5.613], [6.045, 9.438, 1.839], [2.285, 3.447, 3.689], [2.271, 9.882, 6.129], [3.667, 6.0, 4.803], [5.524, 10.448, 6.936], [6.451, 10.311, 10.008], [7.165, 9.057, 4.558], [9.647, 3.594, 8.556], [0.976, 5.614, 9.675], [0.237, 8.443, 1.615], [6.277, 7.714, 7.386], [8.93, 0.682, 2.82], [0.27, 2.158, 5.949], [1.468, 9.564, 9.415], [1.579, 5.825, 2.336], [7.351, 5.395, 8.648], [0.45, 7.486, 7.783], [3.216, 8.55, 1.134], [3.847, 9.033, 8.495], [8.892, 6.54, 2.942], [6.642, 2.015, 2.231], [0.978, 7.49, 4.845], [8.011, 4.463, 6.025], [3.488, 6.046, 7.83]], "Hf": [[1.934, 1.796, 8.407], [8.68, 8.136, 9.971], [9.713, 3.454, 3.591], [1.388, 0.244, 3.376], [7.693, 1.549, 5.546], [4.853, 3.303, 6.54], [3.439, 1.292, 0.882]], "O": [[0.88, 4.096, 2.321], [8.308, 7.753, 4.205], [1.637, 2.075, 10.482], [6.13, 1.597, 9.968], [6.276, 3.904, 8.302], [5.584, 9.621, 8.587], [10.326, 7.072, 6.157], [5.512, 1.043, 5.345], [1.711, 8.835, 7.7], [10.178, 6.732, 9.28], [4.066, 5.21, 9.245], [8.91, 4.844, 2.182], [8.727, 4.805, 7.647], [9.772, 2.133, 1.862], [9.542, 8.738, 7.964], [2.913, 8.35, 9.9], [6.481, 1.496, 7.42], [3.846, 9.943, 6.904], [1.162, 9.26, 4.831], [2.563, 7.147, 5.403], [9.268, 7.455, 1.43], [10.219, 9.872, 2.514], [2.773, 5.15, 3.513], [0.475, 2.986, 7.596], [2.172, 5.371, 0.526], [1.835, 7.584, 1.846], [0.252, 6.624, 3.44], [2.907, 0.227, 9.374], [6.644, 3.48, 5.63], [0.319, 0.399, 8.786], [3.771, 2.815, 4.754], [7.879, 2.31, 3.549], [5.878, 9.206, 3.508], [4.973, 1.557, 2.748], [7.23, 7.174, 8.775], [8.783, 5.281, 4.645], [5.1, 6.391, 3.936], [8.187, 10.205, 9.277], [8.421, 2.49, 9.016], [4.03, 5.109, 6.355], [1.752, 6.107, 8.14], [6.653, 3.553, 1.489], [4.53, 7.465, 7.71], [7.022, 8.823, 0.476], [9.118, 0.747, 6.827], [9.112, 3.02, 5.693], [0.048, 4.122, 9.997], [0.182, 8.981, 10.449], [6.933, 6.225, 2.121], [7.814, 5.206, 10.292], [2.357, 1.967, 2.665], [7.171, 6.346, 6.437], [1.565, 1.008, 6.468], [0.961, 3.475, 4.845], [4.606, 5.435, 1.416], [2.423, 10.077, 1.682], [3.676, 2.49, 7.835], [6.605, 9.101, 6.275], [10.358, 1.389, 4.195], [3.897, 3.183, 0.493], [4.896, 10.27, 0.729], [3.199, 0.182, 4.449], [4.756, 7.91, 1.711], [7.372, 0.461, 1.82], [8.152, 10.475, 4.386]], "Si": [[7.519, 4.854, 1.314], [4.328, 1.317, 4.228], [3.743, 4.753, 0.245], [5.315, 6.522, 2.365], [9.386, 10.366, 8.163], [6.842, 2.408, 8.803]]}}, "structure_relaxed_by_dft": {"cubic_cell_side_angstrom": 10.468, "positions_angstrom": {"Al": [[0.472, 3.006, 0.899], [8.665, 6.799, 5.615], [6.034, 9.423, 1.837], [2.285, 3.447, 3.693], [2.272, 9.855, 6.103], [3.667, 6.007, 4.81], [5.514, 10.437, 6.92], [6.441, 10.284, 9.987], [7.149, 9.045, 4.547], [9.626, 3.588, 8.552], [0.971, 5.6, 9.658], [0.24, 8.418, 1.615], [6.254, 7.73, 7.393], [8.917, 0.676, 2.807], [0.257, 2.14, 5.949], [1.471, 9.548, 9.407], [1.581, 5.818, 2.34], [7.331, 5.399, 8.612], [0.45, 7.466, 7.769], [3.22, 8.542, 1.132], [3.83, 9.025, 8.475], [8.867, 6.519, 2.943], [6.631, 2.014, 2.226], [0.97, 7.482, 4.831], [7.99, 4.458, 6.015], [3.484, 6.036, 7.821]], "Hf": [[1.937, 1.789, 8.383], [8.67, 8.121, 9.955], [9.698, 3.447, 3.593], [1.372, 0.254, 3.364], [7.68, 1.546, 5.534], [4.843, 3.294, 6.512], [3.44, 1.292, 0.879]], "O": [[0.885, 4.088, 2.322], [8.283, 7.739, 4.2], [1.64, 2.069, 10.46], [6.099, 1.585, 9.947], [6.26, 3.901, 8.276], [5.587, 9.586, 8.562], [10.307, 7.058, 6.142], [5.497, 1.051, 5.336], [1.709, 8.819, 7.687], [10.152, 6.712, 9.261], [4.078, 5.212, 9.232], [8.899, 4.825, 2.174], [8.715, 4.793, 7.634], [9.765, 2.115, 1.859], [9.525, 8.72, 7.947], [2.912, 8.335, 9.885], [6.48, 1.486, 7.404], [3.841, 9.932, 6.884], [1.142, 9.249, 4.815], [2.561, 7.164, 5.391], [9.254, 7.431, 1.43], [10.195, 9.849, 2.504], [2.775, 5.152, 3.522], [0.47, 2.975, 7.592], [2.168, 5.366, 0.527], [1.842, 7.574, 1.854], [0.249, 6.61, 3.432], [2.916, 0.22, 9.34], [6.629, 3.471, 5.612], [0.326, 0.399, 8.779], [3.756, 2.806, 4.736], [7.864, 2.309, 3.54], [5.853, 9.217, 3.51], [4.964, 1.551, 2.732], [7.213, 7.177, 8.764], [8.763, 5.278, 4.633], [5.109, 6.377, 3.95], [8.173, 10.187, 9.263], [8.399, 2.484, 9.005], [4.014, 5.104, 6.349], [1.748, 6.085, 8.124], [6.639, 3.544, 1.476], [4.513, 7.456, 7.691], [7.014, 8.804, 0.482], [9.124, 0.757, 6.809], [9.091, 3.018, 5.686], [0.044, 4.115, 9.994], [0.185, 8.961, 10.433], [6.932, 6.214, 2.127], [7.792, 5.204, 10.261], [2.353, 1.97, 2.663], [7.15, 6.328, 6.445], [1.563, 0.997, 6.455], [0.958, 3.458, 4.844], [4.607, 5.42, 1.428], [2.408, 10.063, 1.669], [3.693, 2.471, 7.821], [6.602, 9.093, 6.261], [10.326, 1.385, 4.193], [3.887, 3.181, 0.488], [4.88, 10.234, 0.722], [3.183, 0.173, 4.433], [4.753, 7.895, 1.719], [7.355, 0.461, 1.811], [8.139, 10.456, 4.366]], "Si": [[7.509, 4.844, 1.304], [4.312, 1.309, 4.211], [3.741, 4.754, 0.251], [5.313, 6.509, 2.375], [9.377, 10.353, 8.149], [6.818, 2.405, 8.787]]}}, "run_times": ["melt and quench on the learned potential PET-MAD-S 1.6 (with VASP's single points, to correct its pressure), 6 runs (101 to 104 atoms): 3,765 to 10,303 s each on 4 vCPUs (AMD EPYC, Intel Xeon).", "r²SCAN+rVV10 relaxation in VASP, 6 runs (101 to 104 atoms): 305 to 1,709 s each on 16 vCPUs (AMD EPYC).", "r²SCAN response to a field in VASP, 4 runs (101 to 104 atoms): 900 to 1,355 s each on 16 vCPUs (AMD EPYC, Intel Xeon).", "r²SCAN+rVV10 force constants in VASP, 4 runs (101 to 104 atoms): 488 to 834 s each on 16 vCPUs (AMD EPYC).", "r²SCAN+rVV10 elastic constants in VASP, 6 runs (101 to 104 atoms): 801 to 1,165 s each on 16 vCPUs (AMD EPYC).", "HSE06 levels in VASP, 4 runs (101 to 104 atoms): 133 to 155 s each on 16 vCPUs (AMD EPYC).", "r²SCAN optical spectrum in VASP, 4 runs (101 to 104 atoms): 442 to 1,004 s each on 16 vCPUs (AMD EPYC)."]}